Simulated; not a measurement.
{"formula": "KRuRhAs2", "space_group": "I-4m2", "property": "electric field gradients and quadrupole couplings", "method": {"name": "r²SCAN", "program": "dft", "known_error": "In our tests on 74 crystals, 83 quadrupole couplings of various elements lay typically 10% from the measured ones, and within 25% four times in five, though small ones can be far off."}, "notes": ["The gradients are for atoms at rest. Vzz is the tensor's principal value of largest size. A coupling is the size of eQVzz/h, for the isotope's tabulated quadrupole moment Q (Stone, IAEA, INDC(NDS)-0833, 2021)."], "caution": "Some of these results are doubtful; see the notes after them.", "structure": {"cell": {"a": 4.037, "c": 13.329}, "sites": [["K", "2a", 0, 0, 0], ["Ru", "2c", 0, 0.5, 0.25], ["Rh", "2d", 0, 0.5, 0.75], ["As", "4e", 0, 0, 0.3495]], "relaxed_in": "r²SCAN", "starting_structure": "a calculated one from the Open Quantum Materials Database"}, "values": {"sites": {"K": {"Vzz_1e21_V_per_m2": -1.53, "asymmetry": 0.0, "isotope": "39K", "quadrupole_coupling_size_MHz": 2.23, "highest_NQR_line_MHz": 1.12}, "Ru": {"Vzz_1e21_V_per_m2": 2.2, "asymmetry": 0.0, "isotope": "101Ru", "quadrupole_coupling_size_MHz": 24.5, "highest_NQR_line_MHz": 7.34}, "Rh": {"Vzz_1e21_V_per_m2": 5.09, "asymmetry": 0.0}, "As": {"Vzz_1e21_V_per_m2": -6.11, "asymmetry": 0.98, "isotope": "75As", "quadrupole_coupling_size_MHz": 46.0, "highest_NQR_line_MHz": 26.4}}}, "ground_state": {"method": "r²SCAN", "program": "dft", "energy_above_hull_meV_per_atom": 0, "magnetic_order": "none"}, "notes_on_the_results": {"notes": ["By Löwdin's projections, As's p orbital along the axis of Vzz holds 1.29 electrons, and the two across it 1.16 each on average. These counts move charge from anions to cations, so they compare only between sites with like neighbours, and to about 0.03 electron. In our tests an imbalance of under 0.2 electron followed the gradient poorly.", "At K, Ru and Rh, a coarser mesh of k-points may change the gradient by up to a quarter, or by 0.04 × 10²¹ V/m² where it is small.", "Where the asymmetry is near 1, Vzz's sign and axis say little."]}, "run_times": {"this_property": ["r²SCAN single point with electric field gradients (5 atoms, 4,000 k-points): 13 s on 16 vCPUs (Intel Xeon).", "r²SCAN single point with electric field gradients (5 atoms, 1,728 k-points): 31 s on 4 vCPUs (Intel Xeon).", "r²SCAN single point (5 atoms, 800 k-points): 25 s on 4 vCPUs (Intel Xeon).", "Together these used 7.2 vCPU-minutes."]}}